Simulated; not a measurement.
{"formula": "P2Se5", "space_group": "P2_1/c", "property": "relaxed structure and ground state", "method": {"name": "optB88-vdW", "program": "VASP 6.6.1", "in_general": "The crystal is relaxed with density functional theory in VASP, a plane-wave PAW code, using optB88-vdW, a nonlocal van der Waals functional, with spin. DFT starts from a learned potential's guess (PET-MAD or PET-OMat) where that lies near the starting structure, and from the starting structure too where the guess goes far. A few collinear magnetic orders are tried wherever a moment survives, and the relaxation keeps the starting symmetry unless such an order lowers it. All this is at 0 K, for perfectly ordered crystals, without zero-point energy, spin–orbit coupling or a Hubbard U. VASP gives the energies, forces and stresses, and our own optimiser moves the atoms and the cell, with the stress corrected for the finite cutoff."}, "structure": {"cell": {"a": 6.989, "b": 20.36, "c": 5.742, "beta": 113.51}, "sites": [["P", "4e", 0.2244, 0.0459, 0.2976], ["P", "4e", 0.2317, 0.166, 0.7297], ["Se", "4e", 0.0554, 0.6936, 0.1326], ["Se", "4e", 0.0668, 0.6066, 0.4329], ["Se", "4e", 0.2325, 0.0527, 0.7005], ["Se", "4e", 0.4865, 0.6928, 0.8639], ["Se", "4e", 0.4832, 0.6051, 0.1563]], "relaxed_in": "optB88-vdW", "starting_structure": "a measured one from the Crystallography Open Database", "before_relaxation": {"space_group": "P2_1/c", "cell": {"a": 6.944, "b": 20.42, "c": 5.836, "beta": 114.15}, "sites": [["P", "4e", 0.2165, 0.0462, 0.2966], ["P", "4e", 0.2263, 0.1668, 0.6957], ["Se", "4e", 0.0584, 0.6918, 0.1571], ["Se", "4e", 0.0705, 0.6048, 0.4359], ["Se", "4e", 0.2267, 0.0569, 0.6822], ["Se", "4e", 0.495, 0.6908, 0.8925], ["Se", "4e", 0.4959, 0.6034, 0.1653]]}}, "values": {"volume_Å3_per_atom": 26.76, "density_g_per_cm3": 4.05, "formation_energy_eV_per_atom": 0.011, "band_gap_eV": 0.95, "least_direct_gap_eV": 0.95, "magnetic_order": "none"}, "measured": ["Measured at 295 K: a = 6.944 Å, b = 20.420 Å, c = 5.836 Å and β = 114.15° (Blachnik et al., Acta Crystallographica C, 1994; COD 2009739). The relaxed volume is 0.8% smaller. In the measured cell, the relaxed fractional coordinates put every atom within 0.19 Å of its measured place. One Se atom's nearest Se in the measured crystal lies at 2.39 Å, and in the relaxed one those two lie 2.46 Å apart. Either the calculation or the measurement may be at fault, since published coordinates are often much less sure than the cell."], "notes_on_the_results": {"notes": ["Relaxed P₂Se₅: space group P2_1/c, 28 atoms in the primitive cell, 26.76 Å³ per atom, 4.05 g/cm³", "Neighbours: P1 and P2 have 3 Se at 2.30 to 2.31 Å. Se1, Se2, Se4 and Se5 have 1 P at 2.30 to 2.31 Å and 1 Se at 2.45 to 2.46 Å (P–Se–Se 102 to 103°). Se3 has 2 P at 2.30 and 2.31 Å (98° apart).", "The strongest bonds, judged by their lengths, form separate P₂Se₅ groups, and the shortest contact between those is Se–Se at 3.45 Å.", "Formation energy: 0.011 eV per atom, from black P (space group Cmce; measured enthalpies usually start from red P or else from white P, which lies higher) and trigonal Se (space group P3_121).", "Magnetism: no moments survive from a start with parallel spins.", "Band gap (optB88-vdW): 0.95 eV, direct, at a point near k = (0.01, 0.03, −0.44). Here k is in the reciprocal axes of the conventional cell."]}, "run_times": {"this_calculation": ["VASP, optB88-vdW single point (28 atoms, 9 k-points, spin-polarised, light settings): 3.8 min on 32 vCPUs (Intel Xeon).", "The learned potential PET-OMat, finite-difference Hessian to precondition DFT's relaxation, 2 runs (28 atoms): 10 to 13 s each on 4 vCPUs (AMD EPYC).", "VASP, optB88-vdW relaxation, 2 runs (28 atoms): 6.0 min (30 k-points, 3 steps) and 11 min (9 k-points, 9 steps) on 32 vCPUs.", "VASP, optB88-vdW single point with band energies (28 atoms, 30 k-points, bands at 135 k-points): 10 min on 32 vCPUs (AMD EPYC).", "Together these used 17 vCPU-hours."]}}